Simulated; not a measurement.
{"formula": "Rb2GeS3", "space_group": "C2/m", "property": "point defect", "of": {"defect": "Sb on Ge's site"}, "method": {"name": "r²SCAN+rVV10 supercell at one k-point, searched from several starting structures in PBEsol, corrected for its size, and set against HSE06's band edges", "program": "VASP 6.6.1, with our DFT code for the band edges and the permittivity, and pydefect 0.10.1 for the correction"}, "notes": ["Charges from +1 to −1 were calculated, in a supercell of 48 atoms whose images lie 11.8 Å apart. There, at one mean-value k-point, away from Γ, VASP relaxed twelve defect structures with PBEsol, and then, with r²SCAN+rVV10, the best at each charge that the defect held. A relaxation stops, often at its first step in the second functional, once it is predicted to gain under 4 meV more in the first or 8 meV in the second, and that gain is counted. One that runs out of steps may have up to 50 meV left. The size correction (after Kumagai and Oba) uses a static permittivity of 6.2 to 7.6 by axis.", "The remaining notes are on the crystal's structure and ground state.", "The gap in r²SCAN+rVV10 is typically 20 to 30% too narrow, by our tests."], "caution": "Some of these results are doubtful; see the notes after them.", "structure": {"cell": {"a": 13.328, "b": 6.864, "c": 9.581, "beta": 124.89}, "sites": [["Rb", "4i", 0.082, 0, 0.3626], ["Rb", "4i", 0.3059, 0, 0.1844], ["Ge", "4i", 0.3804, 0, 0.8144], ["S", "4g", 0, 0.2552, 0], ["S", "4i", 0.2035, 0, 0.7739], ["S", "4i", 0.3873, 0, 0.5949]], "relaxed_in": "r²SCAN+rVV10", "starting_structure": "a measured one from the Crystallography Open Database"}, "values": {"host_band_gap_eV": 3.39, "stable_charges": [1, 0, -1], "transition_levels": [{"charges": "+1/0", "above_valence_band_eV": 1.64, "below_conduction_band_eV": 1.75}, {"charges": "0/-1", "above_valence_band_eV": 1.9, "below_conduction_band_eV": 1.5}], "formation_energy_with_fermi_level_at_valence_band_top_eV": {"+1": -0.63, "0": 1.01, "-1": 2.9}, "formation_energy_with_fermi_level_in_mid_gap_eV": 1.01, "growth_for_these_energies": {"favours_the_defect": "most", "chemical_potentials_from_elements_at_0_K_eV": {"Sb": -0.21, "Ge": -0.87}, "in_equilibrium_with": ["solid RbSbS₂ from the Materials Project", "solid Rb₃SbS₄ from the Materials Project"]}, "unpaired_electrons": {"+1": 0, "0": 1, "-1": 0}, "capture_of_a_carrier": {"charge_before": 1, "captures": "electron", "zero_phonon_line_eV": 1.75, "relaxation_energy_eV": 0.94, "mean_phonon_energy_meV": 34, "huang_rhys_factor": 28.0, "classical_barrier_to_nonradiative_capture_eV": 0.18, "emission_peak_if_radiative_eV": 0.81, "emission_width_at_300_K_eV": 0.55}}, "ground_state": {"method": "r²SCAN+rVV10", "program": "our DFT code", "energy_above_hull_meV_per_atom": 0, "magnetic_order": "none"}, "notes_on_the_results": {"notes": ["Aligned by the mean electrostatic potential, HSE06's valence-band top lies 0.43 eV below r²SCAN+rVV10's, and its conduction-band bottom 0.33 eV above r²SCAN+rVV10's, whose gap is 2.64 eV with the supercell's settings. Unless it is said below, a deep level stays put while those edges move, so its depth changes by that edge's shift.", "At a charge of +1, it has 4 S at 2.29 to 2.39 Å, where Ge had 4 S at 2.16 to 2.30 Å. At a charge of 0, with one unpaired electron and 91% of the atoms' spin on three S and one Sb, it has 4 S at 2.36 to 2.73 Å, where Ge had 4 S at 2.16 to 2.30 Å, and lies 0.4 Å off the site. At a charge of −1, it has 3 S at 2.40 to 2.52 Å, where Ge had 4 S at 2.16 to 2.30 Å (of which 1 S is now 3.15 Å away), and lies 0.6 Å off the site, and one S atom has moved 1.0 Å away from the defect's site.", "At a charge of +1 the defect can capture an electron from the conduction-band bottom, which frees 1.75 eV. The atoms then move, by 7.2 amu^½ Å in mass-weighted distance, and give 0.94 eV to phonons, so the emission peaks at 0.81 eV. Of that relaxation, 0.24 eV is the correction for the cell's size, mostly for the ions' polarisation beyond it. The motion and its forces are only those within the cell. By the forces that set off that motion, the phonons' mean energy is 34 meV, and so the Huang–Rhys factor is 28. That makes the band 0.42 eV wide at half its height in the cold, and 0.55 eV at 300 K. The two states' parabolas cross 0.18 eV up, which is the classical barrier to capture without light. Any error in HSE06's gap passes into these energies. Stiff modes rule the phonons' mean energy, so the Huang–Rhys factor is a lower bound. The electron is taken from its band's edge, though by this method it first traps itself in this crystal, by 0.36 eV, which would lower the zero-phonon line by as much. In our tests in GaN, this method's emission peaks were 0.15 to 0.9 eV too low.", "With the Fermi level less than 0.63 eV above the valence-band top, or less than 0.49 eV below the conduction-band bottom, its energy is below zero, so it would form until it had pushed the Fermi level back.", "Only the nearest neighbours are listed, so longer bonds may be left out. HSE06 often makes so wide a gap too narrow, by a few tenths of an eV or, in the widest, by over 2 eV, so levels may lie further from one edge or both than is given, and one just inside the true gap may be missed. The edges' error also passes into the formation energies of charged states, and of those with a shallow or localised carrier.", "The remaining notes are on the crystal's structure and ground state.", "Learned potentials relaxed some other structures of this formula and put them higher, and DFT didn't calculate them, so one may still be lower."], "on_the_method": {"known_error": "Twenty donors' levels were 0.15 eV from measured ones on average, but the seven deeper than 0.1 eV were 0.4 off and the worst 1.4; formation energies were 0.5 eV off for Schottky and Frenkel pairs, nearly all in halides, and a like calculation of neutral oxygen vacancies was 0.8 eV off."}}, "run_times": {"this_property": ["Our DFT code, r²SCAN single point, 2 runs (12 atoms): 7 s (30 k-points) and 13 s (108 k-points) on 4 vCPUs (AMD EPYC).", "Our DFT code, r²SCAN single point with band energies (12 atoms, 30 k-points, bands at 69 k-points): 7 s on 16 vCPUs (AMD EPYC).", "Our DFT code, r²SCAN single point with band energies (12 atoms, 30 k-points, bands at 11 k-points): 9 s on 4 vCPUs (AMD EPYC).", "Our DFT code, HSE06 single point with band energies (12 atoms, 30 k-points, bands at 2 k-points): 1.7 min on 16 vCPUs (Intel Xeon).", "Our DFT code, r²SCAN single point with band energies (12 atoms, 60 k-points, bands at 4 k-points): 12 s on 4 vCPUs (Intel Xeon).", "Our DFT code, r²SCAN DFPT Γ-point phonons, permittivity and Born charges with their ground state (12 atoms, 45 k-points, further k-points of its own for the field's response): 37 s on 16 vCPUs (Intel Xeon).", "pydefect, finite-size charge corrections, 12 runs: 2 to 3 s each on 4 vCPUs, summing to 25 s.", "Its runs, timed or not, include those on the perfect crystal, and any on an element, but not those behind its hull of competing phases."]}}